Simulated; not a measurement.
{"material": "amorphous Si₆₇C₃₃ at 2.599 g/cm³", "nominal_atomic_percent": {"C": 33.0, "Si": 67.0}, "how_its_cells_were_made": "Learned potentials (NEPs) cooled 6 melts of about 100 atoms (starting temperature 3100 to 3500 K) at 29 to 120 K/ps, at the stated density. Of several coolings of each, the amorphous one of lowest energy was annealed by the learned potential PET-MAD. The amorphous ones were 5 from the NEP fitted to PBEsol. VASP, in r²SCAN+rVV10 without spin, then relaxed each glass's atoms at 0 K. Springs hindered gas molecules from forming while it was hot. The density is an input. So fast a quench leaves far more dangling bonds than a real film has, and the composition may really crystallise or unmix.", "remarks": ["Some of these results are doubtful; see the notes after them."], "cell": "Number 3 of 5. One cell's values scatter about the glass's.", "atoms_in_the_cell": {"C": 33, "Si": 67}, "structure": {"method": "A learned potential's quench, last relaxed in r²SCAN+rVV10 by our DFT code.", "cubic_cell_side_angstrom": 11.333, "positions_angstrom": {"C": [[8.65, 6.83, 0.23], [10.22, 5.95, 3.27], [4.28, 0.19, 5.01], [5.19, 2.37, 10.08], [1.93, 10.99, 0.12], [1.1, 1.88, 9.32], [3.48, 6.86, 2.78], [6.23, 4.2, 7.88], [2.36, 2.54, 0.62], [9.37, 2.97, 3.32], [8.68, 11.15, 3.0], [6.19, 7.05, 7.12], [4.17, 11.02, 9.3], [7.43, 1.87, 1.0], [3.63, 4.95, 0.27], [7.97, 5.2, 5.42], [5.57, 6.95, 0.66], [4.21, 9.53, 6.72], [7.72, 8.09, 2.71], [1.89, 0.08, 6.95], [7.08, 9.52, 5.47], [9.96, 8.86, 4.65], [6.41, 2.03, 3.88], [7.31, 4.4, 10.66], [8.22, 1.88, 9.23], [2.04, 8.9, 8.8], [4.93, 4.9, 5.0], [7.32, 4.96, 2.38], [2.76, 3.82, 3.11], [3.7, 2.42, 7.42], [8.7, 0.58, 6.11], [6.17, 0.78, 7.21], [10.52, 1.5, 0.67]], "Si": [[8.23, 5.85, 10.11], [7.08, 1.75, 5.74], [2.35, 5.33, 7.68], [9.22, 6.31, 6.41], [4.84, 1.3, 8.5], [4.66, 6.16, 10.48], [7.67, 8.26, 6.95], [3.43, 9.81, 5.01], [5.59, 10.68, 6.15], [7.28, 6.73, 1.44], [8.73, 10.38, 4.86], [8.77, 1.2, 11.03], [6.57, 8.17, 4.2], [7.65, 9.64, 8.99], [1.05, 1.44, 11.12], [10.61, 10.22, 9.23], [7.67, 9.87, 1.93], [3.81, 11.24, 11.18], [2.48, 7.98, 1.49], [8.69, 4.77, 3.63], [9.86, 5.26, 8.52], [2.31, 3.08, 8.65], [5.32, 9.47, 9.53], [0.46, 0.74, 8.03], [10.95, 5.47, 4.98], [3.27, 5.44, 4.11], [3.11, 7.31, 9.0], [1.63, 6.35, 5.61], [6.73, 3.2, 9.46], [1.2, 9.62, 10.35], [10.06, 3.22, 1.51], [7.62, 3.82, 6.66], [4.77, 8.08, 7.64], [7.86, 0.42, 7.94], [5.22, 10.26, 1.97], [8.79, 10.09, 10.98], [1.28, 10.44, 5.43], [0.52, 6.3, 9.18], [10.47, 0.12, 2.13], [3.69, 2.35, 2.04], [1.01, 0.45, 3.5], [9.58, 7.81, 3.18], [3.01, 1.36, 6.03], [6.32, 5.93, 8.65], [4.57, 4.09, 6.9], [4.57, 5.72, 1.69], [0.29, 8.38, 8.1], [6.31, 6.16, 5.44], [4.91, 0.9, 3.45], [1.36, 10.22, 1.77], [9.32, 3.04, 8.14], [0.13, 8.49, 5.69], [0.7, 7.28, 0.07], [11.19, 5.29, 1.68], [10.77, 3.04, 4.67], [10.22, 1.66, 6.5], [3.02, 10.27, 7.97], [5.78, 4.16, 3.29], [7.96, 1.61, 2.86], [3.57, 3.33, 10.64], [7.82, 3.78, 0.91], [9.9, 8.01, 0.75], [4.39, 8.45, 3.4], [2.08, 4.29, 1.37], [5.55, 1.74, 0.48], [4.61, 8.57, 0.32], [1.77, 2.57, 4.22]]}}, "density": {"method": "It's an input.", "g_per_cm3": 2.6}, "pressure": {"method": "The static pressure at that density, in r²SCAN+rVV10 by our DFT code.", "known_error": "It was within 1.5 GPa of VASP's in 19 films. It depends on the quench, and isn't a prediction of a deposited film's stress.", "gpa": -6.8}, "thermal_conductivity": {"method": "Calculated by the harmonic theory of Allen and Feldman, in r²SCAN+rVV10 without spin, by our plane-wave PAW DFT code. That relaxed the cell's atoms again at its volume, to 0.003 eV/Å, and found its force constants by perturbation theory, at 500 eV and the k-point (¼, ¼, ¼). They were interpolated to 4×4×4 wavevectors. The long-ranged forces of the Born charges are left out in this cell, where the filled and empty levels at that k-point, which may be a defect's, lie within 0.5 eV, and the levels there are smeared by 0.05 eV. A mode's diffusivity sums its couplings to the others by the heat flux, and we gave that sum's delta function a Gaussian's standard deviation of 1.3 meV, which is four spacings of the lower half of the modes. The modes have Bose–Einstein statistics, and the structure is frozen at every temperature. Anharmonicity, the long free paths of sound waves, any electrons' heat and a film's interfaces are left out.", "known_error": "It failed its check, and can read far too low. For 17 films of silicon nitride, silicon and carbon at room temperature, it gave a median 0.7 of the measured value, and 0.4 to 1.0 for eight in ten. It told them apart no better than one constant does. Hydrogenated silicon came out at a third of the measured value, and a bulk diamond-like carbon at under a tenth. Three carbon films read 0.8 to 1.5 at room temperature, and 0.4 to 0.9 at 100 K.", "cautions": ["Some of these results are doubtful; see the notes after them."], "at_300_k_w_per_m_k": 0.889, "along_x_y_and_z_at_300_k_w_per_m_k": [0.786, 0.909, 0.974], "by_temperature_w_per_m_k": {"100 K": 0.439, "150 K": 0.64, "200 K": 0.763, "250 K": 0.84, "300 K": 0.889, "400 K": 0.946, "500 K": 0.975, "600 K": 0.991}, "notes_on_the_results": {"cautions": ["In this cell, halving or doubling the Gaussian changes the value at 100 K by 16%."]}}, "notes_on_the_results": {"remarks": ["1 of the 6 melts ended with crystallites or stacked layers, and is left out."]}, "run_times": ["r²SCAN+rVV10 relaxation, perturbation theory and Allen–Feldman sums in our DFT code (100 atoms): 606 s on 16 vCPUs (AMD EPYC)."]}